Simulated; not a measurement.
{"formula": "NbWMoMn", "space_group": "F-43m", "property": "relaxed structure and formation energy", "method": {"name": "r²SCAN", "program": "dft", "known_error": "On alloys and other crystals with few anions or none in our tests, it missed measured formation enthalpies by 0.05 eV per atom and volumes by 1.5% on average. Its competing phases and elements may have used any of our builds. Put on one zero, their energies agreed within 0.13 meV per atom in nine of ten, but about one magnetic run in fifty ended in another state."}, "notes": ["A learned potential took the relaxation's first steps, and DFT finished it. No distortion of lower symmetry was looked for, except any that an order of spins or orbitals brings, so the crystal may be unstable against one.", "The values with spin–orbit coupling rest on a further run, with no atom moved. All the others leave it out.", "The hull is built from a list of measured and predicted phases of these elements, in the same method. Most of those were relaxed by a learned potential and then loosely by DFT, which in a few left the potential's cell as it was.", "In our tests the cohesive energies of 22 transition metals missed by 0.4 eV per atom on average, and a compound carries its elements' errors in proportion.", "The states at the Fermi level are averaged over about 0.1 eV.", "Our list of phases has no other structure of this formula, so none was compared."], "structure": {"cell": {"a": 6.209}, "sites": [["Nb", "4a", 0, 0, 0], ["W", "4b", 0.5, 0.5, 0.5], ["Mo", "4c", 0.25, 0.25, 0.25], ["Mn", "4d", 0.75, 0.75, 0.75]], "relaxed_in": "r²SCAN", "before_relaxation": {"source": "a calculated one from the Alexandria database", "space_group": "F-43m", "cell": {"a": 6.245}, "sites": [["Nb", "4a", 0, 0, 0], ["W", "4b", 0.5, 0.5, 0.5], ["Mo", "4c", 0.25, 0.25, 0.25], ["Mn", "4d", 0.75, 0.75, 0.75]]}}, "values": {"formation_energy_eV_per_atom": 0.059, "energy_above_hull_meV_per_atom": 139, "cohesive_energy_eV_per_atom": 5.76, "band_gap_eV": 0.0, "states_at_fermi_level_per_eV_per_atom": 0.31, "unenhanced_sommerfeld_coefficient_mJ_per_K2_per_mol_of_atoms": 0.74, "density_g_per_cm3": 11.87, "volume_Å3_per_atom": 14.96, "magnetic_order": "none", "formation_energy_with_spin_orbit_eV_per_atom": 0.064, "band_gap_with_spin_orbit_eV": 0.0, "states_at_fermi_level_with_spin_orbit_per_eV_per_atom": 0.27, "dimensions_of_bonding": 3, "is_polar": false, "nearest_neighbours_Å": {"Nb–Mn": 2.69, "Nb–Mo": 2.69, "W–Mo": 2.69}, "neighbours": {"Nb": "4 Mn at 2.69 Å, 4 Mo at 2.69 Å and 6 W at 3.10 Å", "W": "4 Mo at 2.69 Å, 4 Mn at 2.69 Å and 6 Nb at 3.10 Å", "Mo": "4 Nb at 2.69 Å, 4 W at 2.69 Å and 6 Mn at 3.10 Å", "Mn": "4 Nb at 2.69 Å, 4 W at 2.69 Å and 6 Mo at 3.10 Å"}, "lowest_mixture_of_other_formulas": [{"formula": "Nb3W2Mo3", "space_group": "Immm", "share_of_atoms": 0.571, "formation_energy_eV_per_atom": -0.117, "structure_is_by_analogy": true}, {"formula": "Mn", "share_of_atoms": 0.25}, {"formula": "NbW5", "space_group": "Cmmm", "share_of_atoms": 0.107, "formation_energy_eV_per_atom": -0.05, "structure_is_from": "Alexandria"}, {"formula": "NbWMo2", "space_group": "Fm-3m", "share_of_atoms": 0.071, "formation_energy_eV_per_atom": -0.107, "structure_is_from": "OQMD"}], "energy_above_that_mixture_meV_per_atom": 139}, "notes_on_the_results": {"notes": ["The formation energy is relative to bcc Nb, bcc W, bcc Mo and antiferromagnetic δ-Mn (lower in r²SCAN than its usual form).", "This is the lowest state found from five collinear starts. With the two compared states relaxed and with the full k-points, this state lies 38 meV per Mn below parallel spins."]}, "run_times": {"relaxation_and_ground_state": ["The learned potential PET-OMat, first guess at the structure, which DFT may not use (4 atoms): 6 s on 4 vCPUs (AMD EPYC).", "r²SCAN single point, 10 runs: from 8 s (4 atoms, 6×6×6 k-mesh, spin-polarised) to 36 s (16 atoms, 128 k-points, spin-polarised, light settings) on 4 vCPUs, summing to 2.8 min.", "r²SCAN relaxation, 3 runs (4 atoms): from 7 s (9×9×9 k-mesh, 4 steps) to 29 s (15×15×15 k-mesh, 4 steps) on 4 vCPUs, summing to 50 s.", "r²SCAN relaxation (4 atoms, 15×15×15 k-mesh, spin-polarised, 4 steps): 12 s on 16 vCPUs (AMD EPYC).", "r²SCAN single point (4 atoms, 8×8×8 k-mesh, spin-polarised, light settings): 11 s on 4 vCPUs (AMD EPYC).", "r²SCAN single point with band energies (4 atoms, 9×9×9 k-mesh, bands at 132 k-points): 13 s on 4 vCPUs (AMD EPYC).", "r²SCAN single point with density of states (4 atoms, 13×13×13 k-mesh): 8 s on 4 vCPUs (AMD EPYC).", "r²SCAN+SOC single point with density of states (4 atoms, 13×13×13 k-mesh): 9 s on 16 vCPUs (AMD EPYC).", "Together these used 23 vCPU-minutes."]}}